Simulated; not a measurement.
{"formula": "HfTiSi2", "space_group": "P2_1/m", "property": "electric field gradients and quadrupole couplings", "method": {"name": "r²SCAN", "program": "dft", "known_error": "In our tests on 74 crystals, 83 quadrupole couplings of various elements lay typically 10% from the measured ones, and within 25% four times in five, though small ones can be far off."}, "notes": ["The gradients are for atoms at rest. Vzz is the tensor's principal value of largest size. A coupling is the size of eQVzz/h, for the isotope's tabulated quadrupole moment Q (Stone, IAEA, INDC(NDS)-0833, 2021). A site's number counts its element's sites in the structure's order.", "Spin–orbit coupling is left out, which can move the gradients at and beside Hf. In our tests it moved some heavy elements' by next to nothing, and Bi's in Bi₂Se₃ by over half."], "caution": "Some of these results are doubtful; see the notes after them.", "structure": {"cell": {"a": 5.121, "b": 3.698, "c": 6.719, "beta": 90.94}, "sites": [["Hf", "2e", 0.1286, 0.25, 0.1772], ["Ti", "2e", 0.3736, 0.25, 0.6763], ["Si", "2e", 0.637, 0.25, 0.0493], ["Si", "2e", 0.8515, 0.25, 0.5365]], "relaxed_in": "r²SCAN", "starting_structure": "a calculated one from the Open Quantum Materials Database"}, "values": {"sites": {"Hf": {"Vzz_1e21_V_per_m2": -4.26, "asymmetry": 0.6, "isotope": "177Hf", "quadrupole_coupling_size_MHz": 347, "highest_NQR_line_MHz": 71.6}, "Ti": {"Vzz_1e21_V_per_m2": -0.49, "asymmetry": 0.67, "Vzz_axis": "towards a neighbouring Si", "isotope": "49Ti", "quadrupole_coupling_size_MHz": 2.94, "highest_NQR_line_MHz": 0.6}, "Si1": {"Vzz_1e21_V_per_m2": -2.16, "asymmetry": 0.3}, "Si2": {"Vzz_1e21_V_per_m2": -1.62, "asymmetry": 0.59}}}, "ground_state": {"method": "r²SCAN", "program": "dft", "energy_above_hull_meV_per_atom": 23, "magnetic_order": "none"}, "notes_on_the_results": {"notes": ["At Hf, Si1 and Si2, a coarser mesh of k-points may change the gradient by up to a quarter, or by 0.04 × 10²¹ V/m² where it is small.", "The remaining notes are on the crystal's structure and ground state.", "Another structure of this formula, one from OQMD in space group Pmn2_1, lies 12 meV per atom below the crystal."]}, "run_times": {"this_property": ["r²SCAN single point with electric field gradients, 2 runs (8 atoms): 38 s (3,072 k-points) and 38 s (1,440 k-points) on 16 vCPUs (Intel Xeon)."]}}